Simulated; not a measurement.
{"formula": "Ba2AuTe2F2", "space_group": "P-4m2", "property": "orbital make-up of the electronic states", "method": {"name": "r²SCAN+rVV10, with Löwdin's projections of the states", "program": "our DFT code", "known_error": "In our tests on 61 crystals, our DFT code and VASP agreed within 0.05 eV on a centre and 1 point on a share nine times in ten, but another choice of orbitals often changes a share by 10 to 60% of itself, and typically moves a centre by 0.1 eV, or by 0.3 for an early metal's d and 0.7 for a metal's p."}, "notes": ["Our DFT code projects the states on free atoms' orbitals, made orthogonal by Löwdin's method, and our own script averages over energy, so counts and shares are approximate.", "A shell's centre is the mean energy of the middle 80% of its filled states, over all its element's atoms, and its marks are the means around their 10% and 90% points. Its count includes its share of the bonds, so a formally empty shell has one too.", "What a shell has below the lowest energy that is counted, as in the 2s bands of N, O and F, is left out, so its count can be short.", "Energies are from the Fermi level, and states are counted down to −12 eV, or −17 for Ba 5p and Te 5s. A shell may have gaps between its marks, so its centre is a mean and needn't be a level. Weight in a distant band can pull a mark far out, and the centre too.", "Densities of states are of both spins, and are converged to about 5%, except beside narrow peaks and in dips. Those at the Fermi level are averaged over about 0.1 eV, so beside a steep edge they take in its tail.", "The rest of the states lies in shells that aren't named, such as most elements' outer s, or in no orbital, as between the atoms. Most metals' empty p shells aren't projected on, so their neighbours' counts and shares take in part of that weight.", "The empty d shell of Ba is projected on for the shares, and not for the counts.", "The d shell of Ba is wide enough to take in part of the neighbours' states, so its weight at the Fermi level can be too high.", "These states are calculated without spin–orbit coupling, which would split Au 5d, Ba 5p and Te 5p."], "structure": {"cell": {"a": 4.617, "c": 8.577}, "sites": [["Ba", "2g", 0, 0.5, 0.3423], ["Au", "1a", 0, 0, 0], ["Te", "2g", 0, 0.5, 0.8357], ["F", "1c", 0.5, 0.5, 0.5], ["F", "1d", 0, 0, 0.5]], "relaxed_in": "r²SCAN+rVV10", "starting_structure": "a calculated one from the Open Quantum Materials Database"}, "values": {"filled_shells": {"Ba 5p": {"electrons_per_atom": 6.0, "centre_eV": -12.72, "lower_mark_eV": -13.0, "upper_mark_eV": -11.8}, "Au 5d": {"electrons_per_atom": 9.7, "centre_eV": -4.32, "lower_mark_eV": -5.2, "upper_mark_eV": -2.3}, "Te 5s": {"electrons_per_atom": 1.9, "centre_eV": -10.76, "lower_mark_eV": -11.6, "upper_mark_eV": -8.1}, "Te 5p": {"electrons_per_atom": 4.8, "centre_eV": -1.97, "lower_mark_eV": -5.0, "upper_mark_eV": -0.4}, "F 2p": {"electrons_per_atom": 5.7, "centre_eV": -5.07, "lower_mark_eV": -5.4, "upper_mark_eV": -4.7}}, "states_at_the_fermi_level_per_eV_per_atom": 0.42, "mean_states_per_eV_per_atom_in_ranges_from_the_fermi_level": {"−1.5 to 0 eV": 0.55, "−0.3 to 0 eV": 0.51, "0 to 0.3 eV": 0.41, "0 to 1.5 eV": 0.095}, "shares_at_the_fermi_level_percent": {"Te 5p": 71, "Au 5d": 15, "Ba 5d": 7, "F 2p": 1, "Te 5s": 1, "the rest": 4}, "states_at_the_fermi_level_per_eV_per_atom_of_its_element": {"Ba 5d": 0.11, "Au 5d": 0.45, "Te 5s": 0.016, "Te 5p": 1.04, "F 2p": 0.02}}, "ground_state": {"method": "r²SCAN+rVV10", "program": "our DFT code", "energy_above_hull_meV_per_atom": 57, "magnetic_order": "none"}, "notes_on_the_results": {"notes": ["Within 1.5 eV of the Fermi level the density of states, per eV and atom and averaged over about 0.1 eV, is highest (0.78) at −0.85 eV. It stays above half of that from −1.38 to +0.23 eV. Within 1.5 eV of the Fermi level it is lowest (0.000) at +1.25 eV."]}, "run_times": {"this_property": ["Our DFT code, r²SCAN+rVV10 single point with density of states, 2 runs (7 atoms, 256 k-points, 1,568-point k-mesh for the density of states): 24 to 27 s each on 16 vCPUs (AMD EPYC).", "Of these, the runs added for the analysis of the shells (methods run: r²SCAN+rVV10) used 7.2 vCPU-minutes.", "Of these, the runs added for the analysis of the Fermi level (methods run: r²SCAN+rVV10) used 6.4 vCPU-minutes.", "A calculation may also rest on runs that weren't added for it."]}}